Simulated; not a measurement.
{"formula": "LuPdCuCd", "space_group": "F-43m", "property": "relaxed structure and formation energy", "method": {"name": "r²SCAN", "program": "dft", "known_error": "On alloys and other crystals with few anions or none in our tests, it missed measured formation enthalpies by 0.05 eV per atom and volumes by 1.5% on average. Its competing phases and elements may have used any of our builds. Put on one zero, their energies agreed within 0.13 meV per atom in nine of ten, but about one magnetic run in fifty ended in another state."}, "notes": ["A learned potential took the relaxation's first steps, and DFT finished it. No distortion of lower symmetry was looked for, except any that an order of spins or orbitals brings, so the crystal may be unstable against one.", "The hull is built from a list of measured and predicted phases of these elements, in the same method. Most of those were relaxed by a learned potential and then loosely by DFT, which in a few left the potential's cell as it was.", "In our tests the cohesive energies of 22 transition metals missed by 0.4 eV per atom on average, and a compound carries its elements' errors in proportion.", "The states at the Fermi level are averaged over about 0.1 eV.", "The formation energy is relative to hcp Lu (ferromagnetic in r²SCAN, unlike the real metal; the moments lower that metal by about 25 meV per Lu atom), fcc Pd (ferromagnetic in r²SCAN, unlike the real metal; the moments lower that metal by about 10 meV per Pd atom), fcc Cu and hcp Cd.", "Our list of phases has no other structure of this formula, so none was compared."], "structure": {"cell": {"a": 6.585}, "sites": [["Lu", "4a", 0, 0, 0], ["Pd", "4c", 0.25, 0.25, 0.25], ["Cu", "4d", 0.75, 0.75, 0.75], ["Cd", "4b", 0.5, 0.5, 0.5]], "relaxed_in": "r²SCAN", "before_relaxation": {"source": "a calculated one from the Open Quantum Materials Database", "space_group": "F-43m", "cell": {"a": 6.635}, "sites": [["Lu", "4a", 0, 0, 0], ["Pd", "4c", 0.25, 0.25, 0.25], ["Cu", "4d", 0.75, 0.75, 0.75], ["Cd", "4b", 0.5, 0.5, 0.5]]}}, "values": {"formation_energy_eV_per_atom": -0.464, "energy_above_hull_meV_per_atom": 82, "cohesive_energy_eV_per_atom": 3.81, "band_gap_eV": 0.0, "states_at_fermi_level_per_eV_per_atom": 0.47, "unenhanced_sommerfeld_coefficient_mJ_per_K2_per_mol_of_atoms": 1.12, "density_g_per_cm3": 10.64, "volume_Å3_per_atom": 17.85, "magnetic_order": "none", "dimensions_of_bonding": 3, "is_polar": false, "nearest_neighbours_Å": {"Cu–Cd": 2.85, "Lu–Pd": 2.85, "Pd–Cd": 2.85}, "neighbours": {"Lu": "4 Pd at 2.85 Å, 4 Cu at 2.85 Å and 6 Cd at 3.29 Å", "Pd": "4 Cd at 2.85 Å, 4 Lu at 2.85 Å and 6 Cu at 3.29 Å", "Cu": "4 Cd at 2.85 Å, 4 Lu at 2.85 Å and 6 Pd at 3.29 Å", "Cd": "4 Pd at 2.85 Å, 4 Cu at 2.85 Å and 6 Lu at 3.29 Å"}, "lowest_mixture_of_other_formulas": [{"formula": "LuCu4Cd", "space_group": "F-43m", "share_of_atoms": 0.375, "formation_energy_eV_per_atom": -0.255, "structure_is_by_analogy": true}, {"formula": "LuPdCd", "space_group": "P-62m", "share_of_atoms": 0.375, "formation_energy_eV_per_atom": -0.688, "structure_is_by_analogy": true}, {"formula": "LuPd2Cd", "space_group": "Fm-3m", "share_of_atoms": 0.25, "formation_energy_eV_per_atom": -0.771, "structure_is_from": "the Materials Project"}], "energy_above_that_mixture_meV_per_atom": 82}, "notes_on_the_results": {"notes": ["No lower state came from starting with parallel or opposed spins."]}, "run_times": {"relaxation_and_ground_state": ["The learned potential PET-MAD, first guess at the structure, which DFT may not use (4 atoms): 17 s on 4 vCPUs (AMD EPYC).", "r²SCAN single point, 8 runs: from 7 s (4 atoms, 432 k-points, light settings) to 27 s (8 atoms, 256 k-points, spin-polarised, light settings) on 4 vCPUs (Intel Xeon), summing to 1.7 min.", "r²SCAN relaxation, 2 runs (4 atoms, 4 steps): 10 s (8×8×8 k-mesh) and 29 s (14×14×14 k-mesh) on 4 vCPUs (Intel Xeon).", "r²SCAN single point with band energies (4 atoms, 9×9×9 k-mesh, bands at 108 k-points): 16 s on 4 vCPUs (Intel Xeon).", "Together these used 12 vCPU-minutes."]}}